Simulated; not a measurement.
{"formula": "Sr8V6O19", "space_group": "C2", "property": "lattice thermal conductivity", "of": {"temperature_K": 600}, "method": {"name": "the phonons' Boltzmann equation with three-phonon, four-phonon and isotope scattering but none by spins, and wave-like tunnelling between branches, on forces from r²SCAN+U", "program": "The DFT code, phono3py 4.13 and FourPhonon 1.3, with our own scripts for the force constants", "known_error": "Our test against measurement left out runs that failed such a check."}, "notes": ["Those differ slightly, which adds to the error of any difference between the runs, and can by itself fail a check.", "The crystal is taken as perfectly ordered, and any mixing of its elements on one kind of site, as in a solid solution, would usually lower the conductivity, and greatly if their masses differ widely.", "The forces are those of the ferrimagnetic state that was calculated, at 0 K. Heat that the spins carry is left out, and so is their scattering of phonons. That scattering would lower the lattice's part, above all where the spins are disordered. In our test at 300 K, MnF₂, MnO and MnTe, and NiO and Fe₂O₃ with a U, came out at 0.7 to 1.4 times their measured conductivities, but Cr₂O₃ at 3.4 times.", "An element's sites are numbered in the order in which the structure lists them.", "Wavevectors q are in the reciprocal axes of the conventional cell. After ≡ comes the shortest equivalent one.", "The remaining notes are on the crystal's structure and ground state.", "In our tests on oxides, the gap in r²SCAN with a U missed measured ones by 0.5 eV on average, and was about as often too wide as too narrow.", "r²SCAN+U can choose the wrong magnetic order, or give one to a crystal that really has none.", "With a U, an order of the d orbitals can distort a crystal far more than it really does."], "caution": "Some of these results are doubtful; see the notes after them.", "structure": {"cell": {"a": 5.508, "b": 27.865, "c": 5.508, "beta": 90.47}, "sites": [["Sr", "2a", 0, 0, 0], ["Sr", "2a", 0, 0.1324, 0], ["Sr", "2a", 0, 0.7281, 0], ["Sr", "2a", 0, 0.8626, 0], ["Sr", "2b", 0, 0.229, 0.5], ["Sr", "2b", 0, 0.3627, 0.5], ["Sr", "2b", 0, 0.4995, 0.5], ["Sr", "2b", 0, 0.6303, 0.5], ["V", "2a", 0, 0.2924, 0], ["V", "2a", 0, 0.4273, 0], ["V", "2a", 0, 0.57, 0], ["V", "2b", 0, 0.0729, 0.5], ["V", "2b", 0, 0.7849, 0.5], ["V", "2b", 0, 0.9385, 0.5], ["O", "2a", 0, 0.2222, 0], ["O", "2a", 0, 0.3623, 0], ["O", "2a", 0, 0.4928, 0], ["O", "2a", 0, 0.64, 0], ["O", "2b", 0, 0.1413, 0.5], ["O", "2b", 0, 0.7193, 0.5], ["O", "2b", 0, 0.9994, 0.5], ["O", "4c", 0.2314, 0.7977, 0.7304], ["O", "4c", 0.2394, 0.5674, 0.2387], ["O", "4c", 0.2404, 0.9246, 0.7403], ["O", "4c", 0.2405, 0.9245, 0.2597], ["O", "4c", 0.247, 0.7938, 0.2519], ["O", "4c", 0.2483, 0.0669, 0.2524]], "relaxed_in": "r²SCAN+U (U = 1 eV on V)", "starting_structure": "a calculated one from the Materials Project"}, "values": {"conductivity_W_per_m_K": null}, "ground_state": {"method": "r²SCAN+U", "program": "dft", "energy_above_hull_meV_per_atom": 6, "magnetic_order": "ferrimagnetic"}, "notes_on_the_results": {"notes": ["The conductivity isn't settled, since the fitted force constants miss the cubic forces by 34.1%, where the limit is 25%. That is a failure of the fit, which in a magnet or a metal can come of the electrons changing their state as the atoms move.", "The solution itself came to 1.71 W/(m K), as a mean over directions. That and the figures below may be far off, and count as no values. The force constants were fitted to the forces in 142 randomly displaced supercells, with Born charges found by perturbation theory with PBEsol+U, on the crystal as relaxed in that, with a U of 2.4 eV on V.", "By direction, the solution came to 1.83 W/(m K) along a, 1.48 along b and 1.81 along c, and its principal values are 1.48, 1.77 and 1.87. The lowest lies along b.", "The heat capacity is 3.05 MJ/(m³ K). In displacements as large as classical thermal motion's, the cubic forces are 24% of the harmonic ones. The strongest bonds set that figure, which says little of a loosely held atom. Over all the modes, most of which carry little heat, the phonons' widths are on average 6.2% of their frequencies. Four-phonon collisions make 15% of the scattering of those that carry the heat.", "Half of the heat is carried by phonons below 68 cm⁻¹, and nine tenths below 254, in a spectrum that reaches 853 and whose widest gap runs from 732 to 845. Half is carried by free paths of over 7.0 nm, in modes that hold 0.56% of the heat capacity. Half is carried by phonons that are faster than 3.1 km/s, and half by those that live longer than 2.1 ps. These medians follow whichever modes still carry the heat, so more scattering can raise them.", "By frequency, in steps of 50 cm⁻¹ from zero, the shares of the heat are 34, 38, 6, 6, 6, 3, 2 and 2%, with 4% above 400. By branch, counted from the lowest at each wavevector, the first 6 carry 22, 23, 13, 6, 6 and 2%, and the other 93 together 28%.", "These are the 8 modes with the largest shares of the heat on this mesh of 150 wavevectors, each with its number of equivalent wavevectors, its frequency, speed and lifetime, and their joint share: branch 3 at q = (0, 1/3, 0), ×2, 27 cm⁻¹, 6.8 km/s, 18 ps, 6.6%; branch 2 at q = (0, 1/3, 0), ×2, 15 cm⁻¹, 3.6 km/s, 43 ps, 4.3%; branch 1 at q = (0, 1/3, 0), ×2, 14 cm⁻¹, 3.5 km/s, 44 ps, 4.2%; branch 1 at q = (1/5, 1/3, 0), ×4, 42 cm⁻¹, 3.4 km/s, 3.5 ps, 2.7%; branch 2 at q = (0, 1/3, 1/5), ×4, 47 cm⁻¹, 3.2 km/s, 3.3 ps, 2.4%; branch 2 at q = (1/5, 1/3, 0), ×4, 45 cm⁻¹, 3.2 km/s, 3.4 ps, 2.3%; branch 3 at q = (0, 2/3, 0), ×2, 54 cm⁻¹, 6.6 km/s, 5.0 ps, 2.3%; branch 5 at q = (1/5, 1/3, 0), ×4, 86 cm⁻¹, 4.0 km/s, 2.0 ps, 2.2%. The modes nearest Γ also stand for the longer waves that the mesh misses, so their shares, and those of the lowest frequencies, depend on the mesh. The four-phonon rates are sampled at random, so the lifetime and share of a mode that is scattered mostly that way can be far off.", "It would be 10% higher without four-phonon scattering, the same with one isotope of each element, and the same by relaxation times, which treat every collision as resisting the flow. Tunnelling between modes gives 51% of it, or 0.88 W/(m K), which is left out of the shares of the heat above. Our own correction for the longest sound waves, which phono3py's mesh samples poorly, has taken 4% off the conductivity. In grains of 100 nm, whose walls scatter every phonon, it is 1.63 W/(m K), or 95% as much. That includes 0.88 W/(m K) of tunnelling, which was calculated again with the walls' scattering added to the modes' widths. Of the heat in those grains, tunnelling aside, half is carried below 72 cm⁻¹ and nine tenths below 269, and the lowest three branches carry 55%. With tunnelling, the conductivity within such a grain is 1.77 W/(m K) along a, 1.35 along b and 1.76 along c. Tunnelling isn't calculated again for the mean values without four-phonon scattering and with one isotope of each element, but is held at 0.88 W/(m K).", "By the fitted force constants, the lowest optical mode at Γ is 71 cm⁻¹, with 56% of its kinetic energy on Sr (14% on Sr5 and 13% on Sr1), 27% on O and 18% on V; and the lowest mode of the waves that double the cell, at the zone-boundary point q = (1, 0, 0) ≡ (0, 1, 0), is 37 cm⁻¹, moving the atoms mostly along c, with 52% of its kinetic energy on Sr (11% on Sr7 and 11% on Sr1), 25% on V and 23% on O. Under 40 cm⁻¹ the fit can be off by tens of cm⁻¹, and can hide a weak instability. A mode can be low because its atoms are heavy, so these shares needn't show which atom is held most loosely.", "At 600 K its phonons are strongly damped. Heat then also shifts their frequencies, which is left out, and can change the value by a third or more.", "A separate calculation of its harmonic spectrum, by frozen waves, found no imaginary mode at its own wavevectors.", "The remaining notes are on the crystal's structure and ground state.", "The crystal's relaxation began in space group Amm2 with 33 atoms in the primitive cell, and didn't keep that symmetry."]}, "run_times": {"this_property": ["Drawing of randomly displaced supercells: 6 s on 4 vCPUs (AMD EPYC).", "r²SCAN+U single point, 69 runs (spin-polarised): from 8 s (99 atoms, 16 k-points) to 36 s (165 atoms, 16 k-points) on one H100 GPU, summing to 18 min.", "r²SCAN+U single point, 66 runs (spin-polarised): from 2.7 min (99 atoms, 20 k-points) to 42 min (165 atoms, 16 k-points) on 16 vCPUs, summing to 10 h.", "r²SCAN+U single point, 7 runs (165 atoms, 20 k-points, spin-polarised): 7.5 to 18 min each on 32 vCPUs (AMD EPYC), summing to 85 min.", "r²SCAN+U single point, with its SCF unconverged (132 atoms, 16 k-points, spin-polarised): 34 min on 32 vCPUs (AMD EPYC).", "r²SCAN+U single point, 2 runs (spin-polarised): 2.6 h (165 atoms, 20 k-points) and 6.1 h (132 atoms, 16 k-points) on 32 vCPUs (AMD EPYC).", "r²SCAN+U single point (165 atoms, 10 k-points, spin-polarised): 2.3 min on one H100 GPU.", "r²SCAN+U single point (165 atoms, 10 k-points, spin-polarised): 80 min on 16 vCPUs (AMD EPYC).", "PBEsol+U single point, 2 runs (33 atoms, 24 k-points, spin-polarised): 74 to 87 s each on 4 vCPUs (Intel Xeon).", "PBEsol+U single point (33 atoms, 120 k-points, spin-polarised): 2.1 min on 16 vCPUs (Intel Xeon).", "PBEsol+U search for the lowest filling of the orbitals (33 atoms, 9 k-points, spin-polarised, light settings): 6.0 min on 4 vCPUs (Intel Xeon 6975P-C).", "PBEsol+U relaxation, 2 runs (33 atoms, spin-polarised): 5 s (100 k-points, 2 steps) and 9 s (48 k-points, 11 steps) on one H100 GPU.", "PBEsol+U single point with band energies (33 atoms, 100 k-points, bands at 142 k-points, spin-polarised): 1.9 min on 16 vCPUs (AMD EPYC).", "PBEsol+U single point with band energies (33 atoms, 100 k-points, bands at 70 k-points, spin-polarised): 6 s on one H100 GPU.", "PBEsol+U DFPT permittivity and Born charges with their ground state (33 atoms, 100 k-points, 384-point k-mesh for the field's response in a reduced basis, spin-polarised): 18 min on one H100 GPU.", "phono3py and FourPhonon, phonon Boltzmann transport with three-phonon scattering and randomly sampled four-phonon processes, after a fit of force constants to given forces (33 atoms, 150 three-phonon q-points): 31 min on 32 vCPUs (AMD EPYC).", "Together these used 548 vCPU-hours and 38 min of an H100."]}}